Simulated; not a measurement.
{"formula": "CsAlP2S7", "space_group": "C2", "property": "Bader charges", "method": {"name": "r²SCAN+rVV10, with Bader's analysis of the density", "program": "our DFT code", "known_error": "In our tests on over 100 crystals, our DFT code's and VASP's mean charges of an element differed by 0.01 e in the median, and by about 0.3 e at most, in perchlorates, where our DFT code's match a calculation with all the electrons."}, "notes": ["Sites are numbered by element in the order of the structure's list, and are given only where an element's atoms differ by 0.05 e or more.", "A Bader charge is not an oxidation state: in a salt it's usually smaller, and in an alloy it also counts how the atoms share the space.", "Our own script averages the atoms' charges, and gives any maximum of the density on a bond between two like atoms of a non-metal or metalloid to those atoms.", "The remaining notes are on the crystal's structure and ground state.", "The gap in r²SCAN+rVV10 is typically 20 to 30% too narrow, by our tests."], "values": {"mean_charges_e": {"Cs": 0.85, "Al": 2.37, "P": 1.6, "S": -0.92}, "charges_of_unlike_sites_e": {"S1": -0.62, "S2": -0.98, "S3": -0.96, "S4": -0.95}, "mean_basin_volumes_Å3": {"Cs": 37.2, "Al": 4.7, "P": 10.2, "S": 30.0}}, "structure": {"cell": {"a": 8.589, "b": 9.543, "c": 6.723, "beta": 97.31}, "sites": [["Cs", "2a", 0, 0, 0], ["Al", "2b", 0, 0.5884, 0.5], ["P", "4c", 0.2006, 0.239, 0.5737], ["S", "2b", 0, 0.1062, 0.5], ["S", "4c", 0.1389, 0.4125, 0.7166], ["S", "4c", 0.1596, 0.6158, 0.233], ["S", "4c", 0.1842, 0.7603, 0.6681]], "relaxed_in": "r²SCAN+rVV10", "starting_structure": "a calculated one from the Open Quantum Materials Database"}, "ground_state": {"method": "r²SCAN+rVV10", "program": "our DFT code", "energy_above_hull_meV_per_atom": 0, "magnetic_order": "none"}, "run_times": {"this_property": ["Our DFT code, r²SCAN+rVV10 single point with Bader charges (11 atoms, 150 k-points): 9 s on 16 vCPUs (AMD EPYC)."]}}